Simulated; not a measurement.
{"formula": "ZnNiCr4O8", "space_group": "Cm", "property": "electric field gradients and quadrupole couplings", "method": {"name": "r²SCAN+U (U = 2.4 eV on Ni and 1 eV on Cr)", "program": "our DFT code", "known_error": "In our tests on 74 crystals, none a known magnet or with a U, 83 quadrupole couplings lay typically 10% from the measured ones, but small ones can be far off, and in four salts with nearly degenerate d orbitals Fe's Mössbauer splittings were mostly 1.6 to 3 times too large."}, "notes": ["The gradients are for atoms at rest. Vzz is the tensor's principal value of largest size. A coupling is the size of eQVzz/h, for the isotope's tabulated quadrupole moment Q (Stone, IAEA, INDC(NDS)-0833, 2021). A site's number counts its element's sites in the structure's order.", "The gradient at Ni is less sure than the known error says. In our repeats of gradients over 0.3 × 10²¹ V/m² that passed our other checks, our DFT code's and VASP's sizes differed by over a quarter at 17 of 48 sites of Ni and 12 of 44 of Ir, against 4% of all others.", "The gradients are those of the magnetic state, whose order, uneven filling of the orbitals or slight distortion can give a site a gradient or an asymmetry that the structure's symmetry forbids. Where it makes a site's atoms differ, the largest is given. An NQR line leaves out the hyperfine field of that order, which would split it.", "The remaining notes are on the crystal's structure and ground state.", "In our tests on oxides, the gap in r²SCAN with a U missed measured ones by 0.5 eV on average, and was about as often too wide as too narrow.", "r²SCAN+U can choose the wrong magnetic order, or give one to a crystal that really has none.", "With a U, an order of the d orbitals can distort a crystal far more than it really does."], "caution": "Some of these results are doubtful; see the notes after them.", "structure": {"cell": {"a": 10.109, "b": 5.887, "c": 5.904, "beta": 124.57}, "sites": [["Zn", "2a", 0, 0, 0], ["Ni", "2a", 0.2515, 0, 0.7594], ["Cr", "2a", 0.6249, 0, 0.3791], ["Cr", "2a", 0.6251, 0, 0.8763], ["Cr", "4b", 0.3739, 0.2506, 0.3767], ["O", "2a", 0.3844, 0, 0.6124], ["O", "2a", 0.3877, 0, 0.1665], ["O", "2a", 0.8634, 0, 0.1376], ["O", "2a", 0.8638, 0, 0.5939], ["O", "4b", 0.1123, 0.2701, 0.6133], ["O", "4b", 0.1343, 0.274, 0.1357]], "relaxed_in": "r²SCAN+U (U = 2.4 eV on Ni and 1 eV on Cr)", "starting_structure": "a calculated one from the Materials Project"}, "values": {"sites": {"Zn": {"Vzz_1e21_V_per_m2": -0.33, "asymmetry": 0.89, "Vzz_axis": "along b", "isotope": "67Zn", "quadrupole_coupling_size_MHz": 0.98, "highest_NQR_line_MHz": 0.264}, "Ni": {"Vzz_1e21_V_per_m2": -6.6, "asymmetry": 0.2, "isotope": "61Ni", "quadrupole_coupling_size_MHz": 25.9, "highest_NQR_line_MHz": 13.0}, "Cr1": {"Vzz_1e21_V_per_m2": 0.58, "asymmetry": 0.9, "isotope": "53Cr", "quadrupole_coupling_size_MHz": 2.1, "highest_NQR_line_MHz": 1.18}, "Cr2": {"Vzz_1e21_V_per_m2": -1.07, "asymmetry": 0.15, "isotope": "53Cr", "quadrupole_coupling_size_MHz": 3.89, "highest_NQR_line_MHz": 1.95}, "Cr3": {"Vzz_1e21_V_per_m2": -0.96, "asymmetry": 0.77, "isotope": "53Cr", "quadrupole_coupling_size_MHz": 3.48, "highest_NQR_line_MHz": 1.9}, "O1": {"Vzz_1e21_V_per_m2": 2.25, "asymmetry": 0.01, "isotope": "17O", "quadrupole_coupling_size_MHz": 1.39, "highest_NQR_line_MHz": 0.418}, "O2": {"Vzz_1e21_V_per_m2": 0.75, "asymmetry": 0.51, "isotope": "17O", "quadrupole_coupling_size_MHz": 0.466, "highest_NQR_line_MHz": 0.134}, "O3": {"Vzz_1e21_V_per_m2": 1.97, "asymmetry": 0.29, "isotope": "17O", "quadrupole_coupling_size_MHz": 1.22, "highest_NQR_line_MHz": 0.36}, "O4": {"Vzz_1e21_V_per_m2": 2.39, "asymmetry": 0.02, "isotope": "17O", "quadrupole_coupling_size_MHz": 1.48, "highest_NQR_line_MHz": 0.445}, "O5": {"Vzz_1e21_V_per_m2": 2.12, "asymmetry": 0.08, "isotope": "17O", "quadrupole_coupling_size_MHz": 1.31, "highest_NQR_line_MHz": 0.393}, "O6": {"Vzz_1e21_V_per_m2": 2.12, "asymmetry": 0.29, "isotope": "17O", "quadrupole_coupling_size_MHz": 1.31, "highest_NQR_line_MHz": 0.387}}}, "ground_state": {"method": "r²SCAN+U", "program": "our DFT code", "energy_above_hull_meV_per_atom": 12, "magnetic_order": "antiferromagnetic", "kind_of_order_is_decided_in_this_method": false}, "notes_on_the_results": {"notes": ["Where the asymmetry is near 1, Vzz's sign and axis say little.", "The remaining notes are on the crystal's structure and ground state.", "The crystal's relaxation began in space group F-43m with 14 atoms in the primitive cell, and didn't keep that symmetry.", "The magnetic order is undecided, since the lowest states are too close to rank with confidence.", "The magnetic order is in doubt, since the runs that ranked the orders may have filled the orbitals differently.", "The electrons with a U may settle in several states, and this is the lowest that a search found in this cell."]}, "run_times": {"this_property": ["Our DFT code, r²SCAN+U single point with electric field gradients (28 atoms, 200 k-points, spin-polarised): 90 s on 16 vCPUs (AMD EPYC)."]}}